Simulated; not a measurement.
{"material": "amorphous Ta₅₉Hf₂₉Al₁₂ oxide", "family": "amorphous high-κ oxides", "design": {"base": "Ta", "second": "Al", "second_percent": 12, "third": "Hf", "third_percent": 29, "fourth": null, "fourth_percent": 0, "nitrogen": 0}, "nominal_atomic_percent": {"Al": 3.71, "Hf": 8.96, "O": 69.09, "Ta": 18.24}, "method": "One cell of this glass, which learned potentials quenched from the melt and DFT then relaxed. One cell's values scatter about the glass's. Springs kept the hot anions from pairing. So fast a quench leaves more disorder than a real glass has, and the composition may really crystallise or unmix. VASP then calculated the cells in r²SCAN+rVV10 at one k-point, without spin. A cell counts as relaxed if no force is over 0.15 eV/Å. A learned potential proposes how the ions follow a strain or a field, and directions in which it slides are pinned. That can leave one cell's modulus a fifth too high. The moduli are Voigt's averages, an upper bound. Neighbours are counted within 1.32 times the cation's usual distance to its three nearest anions, and their means are over the cations. The mean bond length averages each kind of bond's median. The formation energy is from the elements' crystals and molecules, whose runs had their own cutoff and k-meshes, with no correction. The electrons' responses are plain r²SCAN's. The spectrum is of independent electrons on a finer mesh, with the empty bands raised by HSE06's shift. Tauc's line is fitted where α is 30,000 to 200,000 per cm, and no gap is given where it ends well below the cells' lowest transitions. The index is at 633 nm, from ε∞ in a finite field, with that spectrum's dispersion.", "check_against_measurements": {"summary": "Against measurements on dense films and bulk glasses of oxides and oxynitrides, this method's mean error, and its root-mean-square error in a change, were: density 1% low and 5% (45 cases); Young's modulus 18% low and 21% (29 cases); index 1% high and 3% (34 cases); dielectric constant κ 3% low and 37% (76 cases); Tauc gap 13% low and 23% (31 cases, and 1 with no value). Over amorphous materials of all sorts, they were 1% high and 2% for 50 bond lengths, and 1% high and 13% for 53 coordination numbers. No formation energy or thermal conductivity was compared.", "properties": {"density": {"bar": "met", "least_change_taken_as_resolved": "12%"}, "Young's modulus": {"bar": "missed, with an error in a change of 21% (23% among films), against a bar of 11% and 64% for predicting no change", "least_change_taken_as_resolved": "26%"}, "refractive index": {"bar": "missed, with an error in a change of 4.1% among films, against a bar of 3.5% and 19% for predicting no change", "least_change_taken_as_resolved": "7%"}, "dielectric constant κ": {"bar": "missed, with an error in a change of 37% (45% among films), against a bar of 15% and 90% for predicting no change", "least_change_taken_as_resolved": "57%"}, "Tauc gap": {"bar": "missed, with an error in a change of 23%, against a bar of 9% and 39% for predicting no change", "least_change_taken_as_resolved": "26%"}, "mean bond length": {"bar": "missed, with an error in a change of 2.7% among films, against a bar of 2% and 22% for predicting no change", "least_change_taken_as_resolved": "4%"}, "mean coordination number": {"bar": "missed, with an error in a change of 13% (15% among films), against a bar of 10% and 69% for predicting no change", "least_change_taken_as_resolved": "17%"}}}, "atoms_in_the_cell": {"Al": 4, "Hf": 9, "O": 69, "Ta": 18}, "density_g_per_cm3": 7.574, "youngs_modulus_gpa": 111.026, "mean_coordination": 5.774, "mean_bond_length_angstrom": 2.001, "formation_energy_ev_per_atom": -3.229, "static_dielectric_constant": 15.204, "refractive_index": 2.037, "tauc_gap_ev": 4.827, "bulk_modulus_gpa": 88.833, "shear_modulus_gpa": 42.977, "electronic_dielectric_constant": 4.004, "hse06_gap_between_levels_at_gamma_ev": 4.894, "failures": [], "structure_from_the_learned_potential": {"cubic_cell_side_angstrom": 11.067, "positions_angstrom": {"Al": [[0.735, 1.552, 2.607], [5.412, 0.321, 11.049], [2.764, 2.122, 0.047], [9.329, 2.27, 9.334]], "Hf": [[7.212, 10.599, 8.549], [4.002, 3.414, 6.062], [9.757, 10.675, 0.572], [3.708, 7.619, 5.898], [7.637, 6.538, 3.315], [8.216, 8.022, 6.289], [8.793, 7.841, 9.446], [2.689, 9.785, 3.486], [3.651, 1.988, 2.928]], "O": [[3.552, 7.509, 3.83], [7.502, 5.359, 1.554], [2.281, 7.689, 9.576], [3.78, 3.197, 10.109], [0.902, 9.379, 8.067], [6.413, 7.941, 2.138], [0.373, 10.335, 10.51], [4.667, 2.012, 7.552], [6.218, 3.732, 0.297], [4.746, 9.712, 2.928], [6.159, 1.425, 9.808], [5.461, 10.141, 9.702], [10.376, 3.041, 8.126], [9.794, 8.268, 5.036], [6.014, 10.925, 6.972], [6.881, 0.129, 4.195], [7.766, 3.167, 3.076], [1.474, 5.472, 3.503], [1.951, 7.218, 6.769], [6.746, 4.232, 8.964], [4.095, 9.135, 7.509], [5.522, 7.084, 6.393], [10.862, 7.831, 10.111], [8.474, 1.135, 8.212], [3.703, 5.481, 5.358], [8.504, 9.691, 10.164], [9.023, 5.32, 4.129], [1.952, 2.398, 1.601], [10.218, 10.824, 4.829], [10.563, 5.154, 1.904], [5.665, 2.069, 2.888], [0.976, 8.911, 3.77], [8.657, 1.933, 5.539], [3.49, 9.717, 5.318], [9.401, 7.463, 2.6], [9.882, 7.609, 7.737], [1.301, 6.939, 0.843], [5.887, 5.375, 3.472], [8.648, 9.924, 2.399], [4.852, 4.533, 7.589], [2.734, 9.992, 10.04], [9.09, 6.392, 10.947], [7.276, 8.242, 4.457], [8.947, 3.742, 10.257], [6.001, 3.134, 5.397], [2.125, 0.613, 3.366], [7.317, 8.552, 8.127], [0.032, 4.706, 5.708], [4.166, 3.895, 2.178], [0.687, 5.548, 8.539], [1.604, 1.581, 9.94], [7.762, 6.149, 6.894], [2.222, 3.32, 7.068], [2.702, 9.044, 1.543], [6.498, 10.802, 1.244], [4.075, 1.29, 5.112], [10.968, 2.814, 3.526], [10.769, 0.248, 2.189], [7.187, 6.487, 9.574], [2.779, 0.352, 7.7], [10.875, 8.876, 1.356], [4.717, 8.204, 0.076], [8.573, 10.105, 6.807], [9.597, 1.251, 10.704], [0.039, 0.679, 7.548], [3.851, 6.215, 1.763], [3.037, 3.43, 4.215], [4.037, 1.092, 0.797], [4.759, 6.957, 8.864]], "Ta": [[4.217, 0.042, 6.546], [3.314, 5.34, 3.473], [6.764, 9.874, 2.839], [10.753, 4.627, 3.768], [5.264, 2.958, 9.066], [7.656, 4.926, 10.68], [4.12, 8.673, 9.337], [1.446, 8.747, 0.031], [6.136, 3.936, 2.206], [0.769, 7.529, 8.193], [4.486, 7.938, 1.856], [1.328, 0.079, 8.862], [10.509, 6.845, 1.099], [9.592, 0.535, 6.431], [10.239, 9.277, 3.556], [7.103, 2.059, 4.426], [6.111, 6.005, 7.87], [0.585, 4.123, 7.378]]}}, "structure_relaxed_by_dft": {"cubic_cell_side_angstrom": 11.003, "positions_angstrom": {"Al": [[0.711, 1.521, 2.636], [5.394, 0.334, 0.009], [2.737, 2.164, 0.075], [9.289, 2.264, 9.308]], "Hf": [[7.175, 10.557, 8.556], [3.993, 3.396, 6.047], [9.667, 10.587, 0.6], [3.813, 7.589, 5.909], [7.583, 6.5, 3.257], [7.966, 7.997, 6.249], [8.709, 7.776, 9.362], [2.652, 9.667, 3.486], [3.616, 1.948, 2.944]], "O": [[3.582, 7.472, 3.821], [7.443, 5.317, 1.545], [2.25, 7.673, 9.472], [3.771, 3.206, 10.062], [0.836, 9.386, 8.032], [6.365, 7.869, 2.028], [0.383, 10.305, 10.482], [4.654, 1.982, 7.523], [6.158, 3.678, 0.262], [4.706, 9.656, 2.858], [6.164, 1.387, 9.737], [5.403, 10.072, 9.686], [10.307, 3.067, 8.116], [9.578, 8.17, 4.989], [6.033, 10.901, 6.941], [6.844, 0.116, 4.194], [7.734, 3.131, 3.034], [1.469, 5.468, 3.514], [1.969, 7.276, 6.683], [6.796, 4.187, 8.89], [4.15, 9.149, 7.429], [5.752, 7.155, 6.265], [10.778, 7.794, 10.033], [8.447, 1.139, 8.177], [3.762, 5.474, 5.385], [8.47, 9.622, 10.091], [8.934, 5.29, 4.115], [1.916, 2.375, 1.633], [10.143, 10.71, 4.829], [10.513, 5.092, 1.878], [5.628, 2.037, 2.881], [0.951, 8.77, 3.774], [8.633, 1.93, 5.518], [3.547, 9.656, 5.261], [9.337, 7.375, 2.541], [9.793, 7.605, 7.662], [1.314, 6.884, 0.801], [5.819, 5.339, 3.438], [8.597, 9.821, 2.383], [4.885, 4.475, 7.571], [2.731, 9.956, 9.954], [9.046, 6.306, 10.811], [7.144, 8.277, 4.317], [8.936, 3.696, 10.281], [5.987, 3.142, 5.379], [2.095, 0.565, 3.378], [7.18, 8.489, 8.132], [0.039, 4.713, 5.692], [4.119, 3.846, 2.154], [0.698, 5.569, 8.496], [1.577, 1.643, 9.892], [7.822, 6.092, 6.979], [2.233, 3.314, 7.062], [2.692, 8.986, 1.511], [6.506, 10.746, 1.222], [4.055, 1.295, 5.059], [10.9, 2.788, 3.56], [10.685, 0.218, 2.217], [7.018, 6.472, 9.597], [2.761, 0.353, 7.65], [10.811, 8.801, 1.34], [4.659, 7.992, 10.979], [8.518, 10.003, 6.835], [9.516, 1.222, 10.661], [0.07, 0.746, 7.479], [3.79, 6.155, 1.747], [3.028, 3.432, 4.219], [4.008, 1.103, 0.797], [4.585, 6.912, 8.526]], "Ta": [[4.228, 0.063, 6.522], [3.315, 5.313, 3.482], [6.704, 9.786, 2.848], [10.677, 4.607, 3.76], [5.262, 2.954, 9.032], [7.62, 4.876, 10.622], [4.081, 8.624, 9.253], [1.434, 8.705, 0.006], [6.084, 3.885, 2.183], [0.729, 7.526, 8.076], [4.446, 7.868, 1.798], [1.314, 0.123, 8.827], [10.459, 6.781, 1.043], [9.524, 0.521, 6.431], [10.151, 9.194, 3.558], [7.076, 2.043, 4.412], [6.126, 5.967, 7.845], [0.594, 4.124, 7.359]]}}, "run_times": ["melt and quench on the learned potential PET-MAD-S 1.6 (with VASP's single points, to correct its pressure), 6 runs (100 to 101 atoms): 3,345 to 10,514 s each on 4 vCPUs (AMD EPYC, Intel Xeon).", "r²SCAN+rVV10 relaxation in VASP, 6 runs (100 to 101 atoms): 469 to 3,301 s each on 16 vCPUs (AMD EPYC, Intel Xeon).", "r²SCAN response to a field in VASP, 4 runs (100 to 101 atoms): 1,968 to 2,494 s each on 16 vCPUs (AMD EPYC).", "r²SCAN+rVV10 force constants in VASP, 4 runs (100 to 101 atoms): 452 to 869 s each on 16 vCPUs (AMD EPYC, Intel Xeon).", "r²SCAN+rVV10 elastic constants in VASP, 6 runs (100 to 101 atoms): 797 to 1,522 s each on 16 vCPUs (AMD EPYC, Intel Xeon).", "HSE06 levels in VASP, 4 runs (100 to 101 atoms): 258 to 340 s each on 16 vCPUs (AMD EPYC, Intel Xeon).", "r²SCAN optical spectrum in VASP, 4 runs (100 to 101 atoms): 563 to 813 s each on 16 vCPUs (AMD EPYC, Intel Xeon)."]}